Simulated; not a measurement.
{"step": "CHCCHCCHCHO* → CHCCHCCHCO* + H*", "face": "Ru(0001)", "about": "Part of a network of reactions for the thermal atomic layer deposition of Ru on itself. The slab was cut from the crystal at rev-vdW-DF2's lattice (a = 2.711, c = 4.276 Å), and is 6.4 Å thick, with its lowest 50% of atoms held. In rev-vdW-DF2's tests of this slab with Cl, CO and an adatom, a finer k-mesh than the energies' moved an energy of adsorption by up to 0.01 eV (0.5%), a wider cell (where the site was the same) by 0.01 eV (0.6%), and more held layers by 0.07 eV (3.3%), where the percentages are of those energies' mean size.", "method": "Plane-wave PAW DFT in our DFT code. rev-vdW-DF2 made the structures and vibrations, from starts that learned potentials proposed, and r²SCAN+rVV10, optB88-vdW and RPBE are single points on those structures. optB88-vdW is close kin to rev-vdW-DF2, so their agreement shows little, and RPBE has no dispersion, so it binds large fragments too weakly. A star marks what is adsorbed. Each fragment is alone in its cell on a clean face, where a film that grows is crowded and rough. Energies are electronic, with no zero-point energy unless they say so. The slab is Ru64, with its lowest 32 atoms held, in a cell of 1.02 nm² by 22.5 Å, with a dipole correction. Its k-mesh is 2×2 shifted for structures and 3×3 shifted for energies, which are extrapolated from a Gaussian smearing of 0.2 eV. Each energy had a search for lower electronic states. rev-vdW-DF2's also tested for a magnet, and the other methods have spin only where it found one. Wavenumbers are with the slab held still, so by the reduced mass the stretch of a bond to one of its atoms is too low, by up to about half where that atom is much the lighter. Reactants and products are each at their lowest found, and apart, from runs that aren't among those timed here. Free molecules and solids were relaxed in rev-vdW-DF2 too, in cells and meshes of their own, and each method has one cutoff for them and the slab. Atoms count as bonded within 1.22 times the sum of their covalent radii plus 0.1 Å, and hollows of different stacking aren't told apart.", "search": "The learned potential PET-MAD began 18 scans and 40 guesses with the bonds half made, and refined the lowest, which it also tried at 24 other places. Another learned potential climbed from 32 copies of the lowest tops. DFT tried 1 of the lowest paths, and a lower one may exist. Moves between sites and conformers are taken to be faster than the step. One calculator jumped between all these structures, which is the likely cause of any warning on its trajectory's energy.", "known_errors": ["Against 15 barriers of small molecules on Ru, Rh, Ir and NiAl, derived from measurements (three are those of functionals that match molecular beams, one of them RPBE), the mean absolute error was 0.41 eV (46% of the mean size) in rev-vdW-DF2, 0.50 (55%) in r²SCAN+rVV10, 0.35 (39%) in optB88-vdW and 0.16 (18%) in RPBE. On average rev-vdW-DF2 put the 7 from the gas 0.56 eV (77%) too low, the 5 splittings on the surface 0.29 eV (31%) too low and the 3 recombinations 0.28 eV (22%) too high. In rev-vdW-DF2, 29 differences between them of over 0.2 eV (0.87 on average) were 58% off, and 86% had the right sign. So rev-vdW-DF2 missed our pass mark (0.2 eV and 25%, with differences under 50% off and 85% right in sign). RPBE met it. Trends between faces are barely tested. No measured case had a halogen, a precursor or a large ligand, or was on Mo or a silicide.", "A random 162 steps were searched again on PET-MAD alone, about three times as hard and from another seed. In rev-vdW-DF2 its top was over 0.1 eV lower (about 14% of a typical barrier) in 24, and that much higher in 11. Only 10 of the lower ones were converged saddles that lead to the products, and those were at most 0.5 eV lower.", "As a test of the program alone, VASP made r²SCAN+rVV10 single points on the same structures for 1099 steps of smaller fragments without spin. Its barriers differed from our DFT code's by a mean 0.004 eV (0.6% of their mean size), and by at most 0.03."], "outcome": "The top is a saddle that was converged on DFT's forces, with a negative curvature along its mode. DFT relaxations from its two sides gave the structures before and after it. Those could stop at 0.05 eV/Å, so either may be a shelf and no true minimum.", "top_above_the_reactants_eV": {"rev-vdW-DF2": 0.07, "r²SCAN+rVV10": 0.07, "optB88-vdW": 0.09, "RPBE": 0.09, "range": "0.02 eV, of values near zero (0.02 eV without RPBE)"}, "top_above_the_free_molecule_eV": {"rev-vdW-DF2": -6.34, "r²SCAN+rVV10": -7.06, "optB88-vdW": -5.9, "RPBE": -4.12, "range": "2.94 eV, 50% of their mean size (1.16 eV without RPBE)", "signs": "agree"}, "reaction_energy_eV": {"rev-vdW-DF2": -0.46, "r²SCAN+rVV10": -0.47, "optB88-vdW": -0.44, "RPBE": -0.44, "range": "0.03 eV, 7% of their mean size (0.03 eV without RPBE)", "signs": "agree"}, "rates": {"about": "By transition-state theory, at kT/h over the highest in free energy of the top and the two sides, with no tunnelling, diffusion or count of equivalent paths. Where two fragments meet, a constant is per site, and is to be multiplied by both coverages. The adsorbate's atoms vibrate harmonically on a rigid slab, with imaginary modes and those under 50 cm⁻¹ raised to that, which understates the entropy of what is loosely bound.", "°C": [200, 300, 400], "forward": {"rev-vdW-DF2_zero_point_change_to_the_top_eV": -0.09, "rev-vdW-DF2_prefactor_over_the_top_at_300_°C_per_s": "7.6e+12", "log10_rate_constant_per_s": {"rev-vdW-DF2": [13.0, 13.0, 13.1], "r²SCAN+rVV10": [13.0, 13.1, 13.1], "optB88-vdW": [12.8, 12.9, 12.9], "RPBE": [12.9, 12.9, 13.0], "range": [0.2, 0.2, 0.2], "range_without_RPBE": [0.2, 0.2, 0.2]}}, "backward": {"rev-vdW-DF2_zero_point_change_to_the_top_eV": -0.01, "rev-vdW-DF2_prefactor_over_the_top_at_300_°C_per_s": "9.2e+12", "log10_rate_constant_per_s": {"rev-vdW-DF2": [7.3, 8.4, 9.1], "r²SCAN+rVV10": [7.2, 8.3, 9.0], "optB88-vdW": [7.4, 8.4, 9.1], "RPBE": [7.4, 8.4, 9.1], "range": [0.2, 0.1, 0.1], "range_without_RPBE": [0.2, 0.1, 0.1]}}, "from_the_gas": {"about": "Of an ideal gas that is trapped at every collision, and then either leaves or takes this step, on 15 sites a nm².", "collisions_per_site_and_s_at_10_Pa": [8400.0, 7600.0, 7100.0], "log10_chance_per_collision": {"rev-vdW-DF2": [0.0, 0.0, 0.0], "r²SCAN+rVV10": [0.0, 0.0, 0.0], "optB88-vdW": [0.0, 0.0, 0.0], "RPBE": [0.0, 0.0, 0.0], "range": [0.0, 0.0, 0.0], "range_without_RPBE": [0.0, 0.0, 0.0]}}}, "in_rev-vdW-DF2": {"apart": {"CHCCHCCHCHO*": "C to 2 Ru (×2); C to 1 Ru (×2); C to 3 Ru (×2); H to 1 Ru; O to 1 Ru", "CHCCHCCHCO*": "C to 2 Ru (×2); C to 1 Ru (×2); C to 3 Ru (×2); O to 1 Ru", "H*": "H to 3 Ru"}, "along_the_path": {"before": {"eV_against_the_top_on_the_structures_mesh": -0.08, "parting_C9–H10_Å": 1.2, "bonded": "C to 2 Ru (×2); C to 1 Ru (×2); C to 3 Ru (×2); H to 1 Ru; O to 1 Ru"}, "top": {"eV_against_the_top_on_the_structures_mesh": 0.0, "parting_C9–H10_Å": 1.5, "bonded": "C to 2 Ru (×2); C to 1 Ru (×2); C to 3 Ru (×2); H to 1 Ru; O to 1 Ru"}, "after": {"eV_against_the_top_on_the_structures_mesh": -0.57, "parting_C9–H10_Å": 2.93, "bonded": "C to 2 Ru (×2); C to 1 Ru (×2); C to 3 Ru (×2); H to 3 Ru; O to 1 Ru"}}, "at_the_top": {"bonds_to_the_slab_Å": {"C1–Ru(s)": [2.06, 2.27], "C3–Ru(s)": [2.05, 2.22], "C4–Ru(s)": [2.25], "C6–Ru(s)": [2.08, 2.4, 2.45], "C7–Ru(s)": [2.22], "C9–Ru(s)": [2.13, 2.34, 2.46], "H10–Ru(s)": [1.69], "O11–Ru(s)": [2.11]}, "own_bonds_Å": {"C1–C3": 1.39, "C3–C4": 1.41, "C4–C6": 1.45, "C6–C7": 1.44, "C7–C9": 1.45, "C9–O11": 1.3}, "bader_charge_e": -1.37, "bader_charges_e": {"C1": -0.3, "C3": -0.31, "C4": -0.06, "C6": -0.24, "C7": -0.1, "C9": 0.51, "O11": -1.04}, "work_function_eV": {"clean": 5.3, "with_it": 4.79}, "d_band_centre_of_the_bonded_atoms_when_clean_eV": -1.46, "largest_move_of_a_slab_atom_Å": 0.11, "wavenumbers_cm-1": "673i 132 192 233 249 291 339 367 384 406 440 454 499 541 582 618 651 709 803 828 946 985 1070 1102 1128 1234 1300 1350 1496 1754 3001 3010 3037", "structure_Å": "C1 0.00 0.00 1.69; H2 0.61 0.28 2.56; C3 -1.38 -0.09 1.64; C4 -2.58 -0.58 2.20; H5 -2.57 -1.31 3.03; C6 -3.84 -0.07 1.69; C7 -5.07 -0.64 2.17; H8 -5.08 -1.43 2.93; C9 -6.36 -0.17 1.70; H10 -6.40 1.33 1.75; O11 -7.47 -0.74 2.06; Ru(s) 0.32 -1.20 0.04; Ru(s) -1.06 1.20 0.08; Ru(s) -2.43 -1.24 0.06; Ru(s) -5.12 -1.23 0.02; Ru(s) -3.78 1.20 0.05; Ru(s) -7.85 -1.21 0.04; Ru(s) -6.48 1.20 0.06"}}, "notes": ["No barrier was sought between the gas and its adsorbed state."], "run_times": ["a search for a fragment's poses with the learned potential PET-MAD (75 atoms): 494 s on 16 vCPUs (AMD EPYC).", "a search for a step's saddles with the learned potential PET-MAD (75 atoms): 674 s on 16 vCPUs (AMD EPYC).", "rev-vdW-DF2 search for a saddle and its ends in our DFT code, with the learned potential PET-MAD choosing the steps (75 atoms): 356 s on 16 vCPUs (AMD EPYC).", "rev-vdW-DF2 relaxation of a slab in our DFT code (64 atoms): 29 s on 16 vCPUs (AMD EPYC).", "rev-vdW-DF2 single point on a slab in our DFT code, with a search for lower electronic states, 3 runs (64 to 75 atoms): 16 to 310 s each on 16 vCPUs (AMD EPYC).", "r²SCAN+rVV10 single point on a slab in our DFT code, with a search for lower electronic states, 2 runs (64 to 75 atoms): 130 to 163 s each on 16 vCPUs (AMD EPYC).", "optB88-vdW single point on a slab in our DFT code, with a search for lower electronic states, 2 runs (64 to 75 atoms): 32 to 41 s each on 16 vCPUs (AMD EPYC).", "RPBE single point on a slab in our DFT code, with a search for lower electronic states, 2 runs (64 to 75 atoms): 24 to 43 s each on 16 vCPUs (AMD EPYC).", "searches for saddles and their ends with a learned potential, and not DFT (75 atoms): 20 s on one shared H100.", "rev-vdW-DF2 force constants of an adsorbate by finite differences in our DFT code, 2 runs (75 atoms): 366 to 375 s each on 16 vCPUs (AMD EPYC)."]}